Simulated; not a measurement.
{"formula": "ScTaPd2Sn2", "space_group": "Pmn2_1", "property": "refractive index and optical absorption", "method": {"name": "r²SCAN by independent particles, moved to HSE06's gap, without excitons, local fields, phonons or spin–orbit coupling", "program": "dft", "known_error": "In our tests on 54 crystals with direct gaps over 1.2 eV, it missed the refractive index measured below the gap by 3% on average, while Abbe numbers were about a quarter too high, and absorption near the edge was often only half the measured."}, "notes": ["The onsets share the error of HSE06's gap. In our tests on nine compounds of Pd, Pt or Ir without moments, none an oxide, fluoride or chloride, HSE06 missed the measured gap by 0.3 eV on average, either way.", "The remaining notes are on the crystal's structure and ground state.", "In an intermetallic compound, boride, carbide or silicide of a transition metal, the gap in r²SCAN can be too wide as well as too narrow."], "structure": {"cell": {"a": 4.423, "b": 8.884, "c": 6.28}, "sites": [["Sc", "2a", 0, 0.1214, 0], ["Ta", "2a", 0, 0.6263, 0.007], ["Pd", "2a", 0, 0.3852, 0.2633], ["Pd", "2a", 0, 0.8645, 0.2451], ["Sn", "2a", 0, 0.1256, 0.4949], ["Sn", "2a", 0, 0.6267, 0.5126]], "relaxed_in": "r²SCAN", "starting_structure": "a calculated one from the Open Quantum Materials Database"}, "values": {"refractive_index_at_long_wavelengths": 4.34, "electronic_permittivity": 18.8, "refractive_index_at_589_nm": 5.53, "refractive_index_at_589_nm_by_polarisation": {"along a": 5.64, "along b": 5.5, "along c": 5.46}, "birefringence_at_long_wavelengths": 0.034, "birefringence_at_589_nm": 0.176, "abbe_number": null, "onset_of_direct_absorption_at_1_per_μm_eV": 1.27, "onset_above_band_gap_eV": 0.66, "onset_of_direct_absorption_at_10_per_μm_eV": 1.55, "direct_absorption_at_589_nm_per_μm": 49, "efficiency_of_an_ideal_solar_cell_0.5_μm_thick_by_direct_absorption_percent": 12.0}, "ground_state": {"method": "r²SCAN", "program": "dft", "energy_above_hull_meV_per_atom": 9, "magnetic_order": "none"}, "notes_on_the_results": {"notes": ["Every transition is moved up by 0.14 eV, which makes the least direct gap 0.69 eV, as in HSE06. The band gap in HSE06 is 0.60 eV, and without phonons nothing is absorbed between the two.", "The transition across r²SCAN's least direct gap, at Γ, is forbidden or nearly so: its Kane energy 2|p|²/m is under 0.01 eV. The first transition at that point whose mean Kane energy is 1 eV or more lies 1.04 eV higher.", "Direct absorption that is under 1 per μm, but can still matter in a thick piece, begins at the least direct gap of 0.69 eV.", "Some polarisation reaches 1 per μm at 1.24 eV, and at 1.42 eV all of them do, a spread of 0.18 eV. By axis, it is first reached at 1.32 eV along a, 1.42 eV along b and 1.24 eV along c.", "Up to 8 eV, the mean ε₂, smoothed, has peaks of 27 at 2.3 eV and 14 at 5.1 eV.", "Light of 589 nm lies above the direct gap, so the index there is the real part of a complex one, which we haven't tested and which can change fast with the wavelength. The mean index doesn't rise from 656 nm to 486, where it is 5.32 and 4.20, so it has no Abbe number.", "Sunlight (AM1.5G) offers 62.1 mA/cm² above the band gap of 0.60 eV, of which a film 500 nm thick on a mirror, with no reflection at its front, absorbs 40.6 by direct transitions. With only the radiative loss of a perfect absorber with that gap, a film's efficiency would be 12.0%.", "Spin–orbit coupling, which is left out, narrows the band gap by 0.06 eV, but hardly changes the least direct one."]}, "run_times": {"this_property": ["HSE06 single point with band energies (12 atoms, 90 k-points, bands at 6 k-points): 67 s on 16 vCPUs (AMD EPYC).", "r²SCAN single point with independent-particle optics, 2 runs (12 atoms, 120 k-points): 66 s (1 k-point for the optics, 58 empty bands) and 22 min (88 empty bands) on 4 vCPUs (AMD EPYC).", "Together these used 1.9 vCPU-hours."]}}